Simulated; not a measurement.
{"material": "amorphous Tm₂O₃ on Si", "family": "amorphous insulators on silicon, germanium and other cubic channels", "design": {"channel": "Si", "host": "Tm", "guest": null, "share": 0.1, "nitrogen": 0}, "what": "one periodic stack of amorphous Tm₂O₃ and Si(001), with two interfaces", "formula": "Tm44O82Si88", "method": "A stack is periodic, with two abrupt interfaces on Si(001), and has no native oxide, interlayer, hydrogen or fixed charge. The insulator has just enough extra anions to take the electrons of the faces' cut bonds. The insulator was melted and quenched between the faces by the learned potential PET-MAD, with every mass set to 25 u, under restraints that keep the channel whole, its back bonds free of anions, the anions apart and the film unpolarised. Then r²SCAN relaxed it for up to about eight steps at one k-point, with the channel's inner planes held, and lined up the two sides by the potentials at their atoms. The insulator's edges are medians over 6 cells of the glass alone, which PET-MAD quenched and r²SCAN relaxed. They are from PBE0 with 1/ε∞ of exact exchange, in one snapshot of PET-MAD's zero-point and 300 K vibrations. The channel's edges are HSE06's at r²SCAN's lattice, with the valence edge raised as spin–orbit coupling raises r²SCAN's. The code is our DFT code, but for the channel's lattice and spin–orbit shift and the glass's ε∞, which are VASP's.", "check_against_measurements": {"summary": "This method failed its check, against internal photoemission from one group on 12 channels and photoemission from seven groups on silicon. Between channels, a change in the insulator's conduction edge over the channel's valence edge was 0.68 eV off (root mean square), where 0.5 was allowed and predicting no change gives 0.70. A change of insulator was 0.69 eV off for electrons, against 0.64, and 0.87 for holes, against 0.92. Without silica, both were about twice as far off as predicting no change. Against internal photoemission, the conduction edges of insulators other than silica lay 0.5 eV too low on silicon, on average, and 0.5 eV too high on germanium. Barriers for holes were 0.7 eV too high on average, and Al₂O₃'s and HfO₂'s on silicon 0.9 to 2.3 eV too high. Nine of the alloy channels weren't compared, SiGe among them. The channel's gap, which the barrier for electrons subtracts, is unchecked, as are the density, the permittivity and the bonds.", "properties": {}}, "known_limit": "Where our DFT code holds a lanthanide's 4f shell in the core, it uses pslibrary's PAW files with an added f projector. That projector was set by agreement with VASP, so a repeat in VASP isn't wholly independent.", "caveats": ["The potential feels no long-range field, and it sets where the ions near the interface end up, and so the interface's dipole. Melting eight pairs again in r²SCAN moved their mean barriers by up to 0.7 eV, and the standard errors leave that out.", "A stack has a gap if r²SCAN gives it over 0.3 eV at its one k-point. The others are averaged in, and the mean is unsound if they are the majority.", "The learned potential treated Tm as Lu. DFT has Tm with its 4f shell in the core, so the edges leave out any 4f levels.", "By our own rule, a cell is partly crystallised if its cations' strongest Bragg peak is over half a perfect crystal's. Glassy ones have 0.15 to 0.4 of it, and some lie between.", "The hybrid's gaps of these glasses can miss those of real films by about 2 eV either way. Silica's is 9.9 eV against a measured 8.9 (Afanas'ev and Stesmans, 2000)."], "this_stack": {"electron_barrier_ev": 2.106, "hole_barrier_ev": 2.434, "r2scan_gap_at_one_k_point_ev": 1.233}, "mean_of_all_stacks": {"electron_barrier_ev": 1.926, "hole_barrier_ev": 2.613, "percent_with_a_gap": 90.0}, "partly_crystallised": false, "strongest_bragg_peak_of_the_cations": 0.303, "mean_atom_of_the_channel_faces": {"bonds_to_insulator_anions": 2.0, "bonds_to_insulator_cations": 0.0, "bonds_along_the_face": 0.0, "share_with_under_four_bonds": 0.0}, "largest_force_left_ev_angstrom": 0.048, "quench_ps": 13.8, "structure_from_learned_potential": {"lattice_angstrom": [[10.88, 0.0, 0.0], [0.0, 10.88, 0.0], [0.0, 0.0, 30.014]], "sites_fractional": [["Si", 0.0166, 0.0247, 0.4575], ["Si", 0.2364, 0.2274, 0.4565], ["Si", 0.9793, 0.4815, 0.4556], ["Si", 0.281, 0.7676, 0.4569], ["Si", 0.4947, 0.9775, 0.4455], ["Si", 0.7768, 0.2669, 0.4588], ["Si", 0.5208, 0.5231, 0.4527], ["Si", 0.7261, 0.7305, 0.445], ["Si", 0.1273, 0.3738, 0.4121], ["Si", 0.375, 0.1247, 0.4085], ["Si", 0.1256, 0.8737, 0.4143], ["Si", 0.3752, 0.6246, 0.408], ["Si", 0.6291, 0.3717, 0.412], ["Si", 0.878, 0.1279, 0.4097], ["Si", 0.6268, 0.8715, 0.3998], ["Si", 0.8745, 0.6169, 0.4066], ["Si", 0.0024, 0.2525, 0.3636], ["Si", 0.2471, 0.9974, 0.3641], ["Si", 0.0019, 0.7508, 0.3651], ["Si", 0.2482, 0.4989, 0.3642], ["Si", 0.5018, 0.2514, 0.3644], ["Si", 0.7553, 0.0052, 0.3618], ["Si", 0.4954, 0.7457, 0.3598], ["Si", 0.7472, 0.4945, 0.3623], ["Si", 0.125, 0.125, 0.3172], ["Si", 0.375, 0.375, 0.3172], ["Si", 0.125, 0.625, 0.3172], ["Si", 0.375, 0.875, 0.3172], ["Si", 0.625, 0.125, 0.3172], ["Si", 0.875, 0.375, 0.3172], ["Si", 0.625, 0.625, 0.3172], ["Si", 0.875, 0.875, 0.3172], ["Si", 0.0, 0.0, 0.2719], ["Si", 0.25, 0.25, 0.2719], ["Si", 0.0, 0.5, 0.2719], ["Si", 0.25, 0.75, 0.2719], ["Si", 0.5, 0.0, 0.2719], ["Si", 0.75, 0.25, 0.2719], ["Si", 0.5, 0.5, 0.2719], ["Si", 0.75, 0.75, 0.2719], ["Si", 0.125, 0.375, 0.2265], ["Si", 0.375, 0.125, 0.2265], ["Si", 0.125, 0.875, 0.2265], ["Si", 0.375, 0.625, 0.2265], ["Si", 0.625, 0.375, 0.2265], ["Si", 0.875, 0.125, 0.2265], ["Si", 0.625, 0.875, 0.2265], ["Si", 0.875, 0.625, 0.2265], ["Si", 0.0, 0.25, 0.1812], ["Si", 0.25, 0.0, 0.1812], ["Si", 0.0, 0.75, 0.1812], ["Si", 0.25, 0.5, 0.1812], ["Si", 0.5, 0.25, 0.1812], ["Si", 0.75, 0.0, 0.1812], ["Si", 0.5, 0.75, 0.1812], ["Si", 0.75, 0.5, 0.1812], ["Si", 0.125, 0.125, 0.1359], ["Si", 0.375, 0.375, 0.1359], ["Si", 0.125, 0.625, 0.1359], ["Si", 0.375, 0.875, 0.1359], ["Si", 0.625, 0.125, 0.1359], ["Si", 0.875, 0.375, 0.1359], ["Si", 0.625, 0.625, 0.1359], ["Si", 0.875, 0.875, 0.1359], ["Si", 0.0097, 0.9907, 0.0907], ["Si", 0.2533, 0.2465, 0.0914], ["Si", 0.0029, 0.4946, 0.0888], ["Si", 0.2503, 0.7484, 0.0887], ["Si", 0.503, 0.9988, 0.0885], ["Si", 0.7547, 0.2444, 0.0893], ["Si", 0.4962, 0.5009, 0.0927], ["Si", 0.7532, 0.7458, 0.0888], ["Si", 0.1264, 0.3607, 0.0444], ["Si", 0.3767, 0.1274, 0.044], ["Si", 0.1292, 0.8673, 0.0398], ["Si", 0.3682, 0.6143, 0.0445], ["Si", 0.617, 0.3726, 0.0495], ["Si", 0.8889, 0.114, 0.0459], ["Si", 0.6254, 0.8695, 0.0421], ["Si", 0.8791, 0.6165, 0.042], ["Si", 0.0339, 0.2098, 0.9975], ["Si", 0.2472, 0.0116, 0.9974], ["Si", 0.9852, 0.7548, 0.9928], ["Si", 0.2572, 0.4716, 0.9978], ["Si", 0.4774, 0.281, 0.9998], ["Si", 0.7871, 0.97, 0.0015], ["Si", 0.5152, 0.7148, 0.001], ["Si", 0.7233, 0.5038, 0.0035], ["O", 0.2621, 0.7243, 0.5076], ["O", 0.4134, 0.8544, 0.7327], ["O", 0.0956, 0.2417, 0.6819], ["O", 0.1822, 0.8978, 0.8716], ["O", 0.9717, 0.7418, 0.8255], ["Tm", 0.9717, 0.8688, 0.6253], ["O", 0.0395, 0.7011, 0.5821], ["O", 0.7408, 0.207, 0.5074], ["O", 0.3311, 0.0225, 0.5571], ["O", 0.0402, 0.1311, 0.8566], ["O", 0.473, 0.1208, 0.6305], ["Tm", 0.005, 0.5834, 0.6438], ["O", 0.097, 0.4647, 0.5984], ["O", 0.4737, 0.3202, 0.8569], ["Tm", 0.5985, 0.819, 0.7306], ["O", 0.7834, 0.8488, 0.761], ["Tm", 0.4778, 0.4969, 0.7114], ["Tm", 0.8527, 0.5622, 0.8266], ["Tm", 0.0999, 0.1456, 0.5522], ["O", 0.4215, 0.0455, 0.8797], ["Tm", 0.216, 0.3718, 0.6437], ["O", 0.0248, 0.5569, 0.4999], ["O", 0.5029, 0.2227, 0.771], ["O", 0.4652, 0.7423, 0.9515], ["O", 0.3341, 0.6305, 0.6977], ["O", 0.8829, 0.4289, 0.6618], ["O", 0.1244, 0.1284, 0.4713], ["O", 0.2758, 0.1166, 0.7973], ["Tm", 0.3445, 0.3089, 0.8023], ["Tm", 0.3725, 0.8427, 0.8984], ["O", 0.8928, 0.5794, 0.7423], ["O", 0.6195, 0.9415, 0.5735], ["Tm", 0.5621, 0.2914, 0.6496], ["Tm", 0.6448, 0.0143, 0.64], ["O", 0.2322, 0.3128, 0.8655], ["O", 0.5591, 0.3308, 0.5782], ["Tm", 0.4358, 0.0453, 0.7436], ["O", 0.2986, 0.65, 0.8764], ["O", 0.2582, 0.0336, 0.7042], ["Tm", 0.1791, 0.5856, 0.5529], ["O", 0.5881, 0.8164, 0.6577], ["O", 0.4683, 0.4752, 0.4993], ["O", 0.0114, 0.985, 0.7609], ["Tm", 0.9808, 0.3851, 0.7244], ["Tm", 0.3417, 0.4617, 0.8998], ["O", 0.8778, 0.8592, 0.9834], ["O", 0.6823, 0.4338, 0.8206], ["O", 0.7317, 0.2052, 0.6233], ["O", 0.078, 0.0316, 0.6096], ["Tm", 0.2168, 0.551, 0.7493], ["Tm", 0.8131, 0.0338, 0.737], ["Tm", 0.451, 0.8829, 0.5391], ["Tm", 0.5512, 0.127, 0.8312], ["Tm", 0.2395, 0.8223, 0.7068], ["O", 0.5332, 0.535, 0.8906], ["Tm", 0.5472, 0.5646, 0.8154], ["O", 0.0271, 0.6945, 0.946], ["O", 0.7497, 0.0458, 0.9573], ["O", 0.6692, 0.1586, 0.886], ["Tm", 0.7244, 0.2963, 0.7695], ["O", 0.1955, 0.4995, 0.9499], ["O", 0.1214, 0.4966, 0.6923], ["Tm", 0.4085, 0.203, 0.5573], ["O", 0.151, 0.3454, 0.7718], ["O", 0.8097, 0.5806, 0.8972], ["O", 0.8307, 0.6877, 0.6491], ["Tm", 0.8883, 0.6731, 0.5362], ["O", 0.8349, 0.84, 0.5723], ["O", 0.2475, 0.2258, 0.5955], ["O", 0.7385, 0.1162, 0.7968], ["Tm", 0.237, 0.1061, 0.8708], ["Tm", 0.708, 0.886, 0.8307], ["Tm", 0.7583, 0.9751, 0.5238], ["O", 0.9733, 0.2613, 0.9523], ["O", 0.6189, 0.0266, 0.7106], ["Tm", 0.4144, 0.6957, 0.636], ["O", 0.285, 0.2622, 0.5055], ["Tm", 0.1062, 0.6908, 0.8795], ["O", 0.3896, 0.4895, 0.7773], ["O", 0.755, 0.4234, 0.9598], ["O", 0.2952, 0.846, 0.6357], ["Tm", 0.9654, 0.7592, 0.7481], ["O", 0.5648, 0.0056, 0.4925], ["O", 0.3772, 0.3855, 0.9797], ["O", 0.5747, 0.554, 0.6446], ["O", 0.1569, 0.7246, 0.7625], ["O", 0.9466, 0.2397, 0.5756], ["O", 0.7471, 0.5527, 0.5616], ["Tm", 0.6548, 0.3642, 0.8923], ["O", 0.3292, 0.9643, 0.9556], ["Tm", 0.5216, 0.5202, 0.5642], ["O", 0.6343, 0.6215, 0.986], ["Tm", 0.1334, 0.1352, 0.7427], ["O", 0.7857, 0.7972, 0.4887], ["Tm", 0.2788, 0.0406, 0.6304], ["O", 0.8716, 0.2159, 0.72], ["O", 0.6051, 0.6225, 0.7443], ["Tm", 0.9369, 0.4594, 0.9283], ["Tm", 0.6476, 0.683, 0.9102], ["O", 0.9015, 0.3778, 0.7904], ["O", 0.9592, 0.0062, 0.5071], ["O", 0.646, 0.3791, 0.7092], ["O", 0.8499, 0.998, 0.6612], ["Tm", 0.0177, 0.9402, 0.8323], ["Tm", 0.7471, 0.5503, 0.6914], ["O", 0.3925, 0.874, 0.4648], ["Tm", 0.5627, 0.0496, 0.932], ["O", 0.5459, 0.9521, 0.7967], ["Tm", 0.6866, 0.737, 0.6046], ["O", 0.5885, 0.8708, 0.8931], ["O", 0.622, 0.634, 0.464], ["O", 0.8769, 0.3774, 0.4734], ["O", 0.3895, 0.352, 0.6771], ["O", 0.0337, 0.5101, 0.8648], ["O", 0.5101, 0.7174, 0.5706], ["O", 0.862, 0.3277, 0.8806], ["O", 0.1407, 0.1109, 0.9789], ["O", 0.5401, 0.2364, 0.9543], ["Tm", 0.8636, 0.134, 0.9013], ["O", 0.6807, 0.6937, 0.8354], ["Tm", 0.0376, 0.3258, 0.8375], ["Tm", 0.9248, 0.1844, 0.6465], ["Tm", 0.7733, 0.325, 0.5664], ["O", 0.8574, 0.958, 0.868], ["O", 0.3396, 0.5451, 0.5937], ["O", 0.0499, 0.7746, 0.6808]]}, "structure_after_r2scan": {"lattice_angstrom": [[10.88, 0.0, 0.0], [0.0, 10.88, 0.0], [0.0, 0.0, 30.014]], "sites_fractional": [["Si", 0.0151, 0.0289, 0.4565], ["Si", 0.2316, 0.2344, 0.4551], ["Si", 0.9757, 0.4863, 0.4553], ["Si", 0.2804, 0.7748, 0.4561], ["Si", 0.4935, 0.9825, 0.444], ["Si", 0.7755, 0.271, 0.4578], ["Si", 0.5167, 0.5257, 0.4511], ["Si", 0.7196, 0.7343, 0.4452], ["Si", 0.1233, 0.3786, 0.4112], ["Si", 0.3739, 0.1307, 0.4084], ["Si", 0.1239, 0.8769, 0.4141], ["Si", 0.3724, 0.6288, 0.4076], ["Si", 0.6279, 0.3751, 0.4116], ["Si", 0.876, 0.1302, 0.4093], ["Si", 0.6237, 0.8734, 0.3987], ["Si", 0.8713, 0.6221, 0.4072], ["Si", 0.0018, 0.2532, 0.363], ["Si", 0.2476, 0.9993, 0.3641], ["Si", 0.0019, 0.7518, 0.3648], ["Si", 0.248, 0.5004, 0.3636], ["Si", 0.5027, 0.253, 0.3637], ["Si", 0.7551, 0.0054, 0.3614], ["Si", 0.4944, 0.7457, 0.3591], ["Si", 0.748, 0.4964, 0.3623], ["Si", 0.125, 0.125, 0.3172], ["Si", 0.375, 0.375, 0.3172], ["Si", 0.125, 0.625, 0.3172], ["Si", 0.375, 0.875, 0.3172], ["Si", 0.625, 0.125, 0.3172], ["Si", 0.875, 0.375, 0.3172], ["Si", 0.625, 0.625, 0.3172], ["Si", 0.875, 0.875, 0.3172], ["Si", 0.0, 0.0, 0.2719], ["Si", 0.25, 0.25, 0.2719], ["Si", 0.0, 0.5, 0.2719], ["Si", 0.25, 0.75, 0.2719], ["Si", 0.5, 0.0, 0.2719], ["Si", 0.75, 0.25, 0.2719], ["Si", 0.5, 0.5, 0.2719], ["Si", 0.75, 0.75, 0.2719], ["Si", 0.125, 0.375, 0.2265], ["Si", 0.375, 0.125, 0.2265], ["Si", 0.125, 0.875, 0.2265], ["Si", 0.375, 0.625, 0.2265], ["Si", 0.625, 0.375, 0.2265], ["Si", 0.875, 0.125, 0.2265], ["Si", 0.625, 0.875, 0.2265], ["Si", 0.875, 0.625, 0.2265], ["Si", 0.0, 0.25, 0.1812], ["Si", 0.25, 0.0, 0.1812], ["Si", 0.0, 0.75, 0.1812], ["Si", 0.25, 0.5, 0.1812], ["Si", 0.5, 0.25, 0.1812], ["Si", 0.75, 0.0, 0.1812], ["Si", 0.5, 0.75, 0.1812], ["Si", 0.75, 0.5, 0.1812], ["Si", 0.125, 0.125, 0.1359], ["Si", 0.375, 0.375, 0.1359], ["Si", 0.125, 0.625, 0.1359], ["Si", 0.375, 0.875, 0.1359], ["Si", 0.625, 0.125, 0.1359], ["Si", 0.875, 0.375, 0.1359], ["Si", 0.625, 0.625, 0.1359], ["Si", 0.875, 0.875, 0.1359], ["Si", 0.0077, 0.9932, 0.0905], ["Si", 0.2519, 0.2486, 0.0919], ["Si", 0.0009, 0.4976, 0.0897], ["Si", 0.2485, 0.7512, 0.089], ["Si", 0.5015, 0.0015, 0.0889], ["Si", 0.7529, 0.2467, 0.0898], ["Si", 0.494, 0.5037, 0.093], ["Si", 0.7514, 0.7493, 0.0893], ["Si", 0.1249, 0.3663, 0.0459], ["Si", 0.3766, 0.1316, 0.0444], ["Si", 0.128, 0.871, 0.0396], ["Si", 0.3678, 0.6201, 0.0447], ["Si", 0.6174, 0.3775, 0.0505], ["Si", 0.8867, 0.1197, 0.0463], ["Si", 0.6255, 0.8752, 0.0425], ["Si", 0.8778, 0.621, 0.0433], ["Si", 0.0323, 0.2179, 0.999], ["Si", 0.2449, 0.0185, 0.9979], ["Si", 0.9816, 0.7587, 0.9938], ["Si", 0.2552, 0.4776, 0.9994], ["Si", 0.4764, 0.2893, 0.0016], ["Si", 0.7869, 0.9763, 0.0016], ["Si", 0.5153, 0.7222, 0.0017], ["Si", 0.7227, 0.5104, 0.0049], ["O", 0.2608, 0.7348, 0.5071], ["O", 0.4092, 0.8761, 0.736], ["O", 0.0942, 0.2616, 0.6809], ["O", 0.1811, 0.9149, 0.8708], ["O", 0.9677, 0.7609, 0.8252], ["Tm", 0.9693, 0.8878, 0.6229], ["O", 0.0391, 0.7172, 0.5802], ["O", 0.7384, 0.2115, 0.5063], ["O", 0.3291, 0.0432, 0.5561], ["O", 0.0396, 0.1488, 0.8568], ["O", 0.471, 0.1477, 0.6273], ["Tm", 0.0027, 0.6044, 0.6432], ["O", 0.0927, 0.4815, 0.5985], ["O", 0.4705, 0.3458, 0.8582], ["Tm", 0.5926, 0.8364, 0.7293], ["O", 0.7776, 0.8687, 0.7605], ["Tm", 0.4743, 0.5138, 0.7133], ["Tm", 0.851, 0.5815, 0.8261], ["Tm", 0.1013, 0.1621, 0.5502], ["O", 0.422, 0.0664, 0.8805], ["Tm", 0.2156, 0.391, 0.643], ["O", 0.0232, 0.5614, 0.4993], ["O", 0.5023, 0.2481, 0.772], ["O", 0.4674, 0.7567, 0.9525], ["O", 0.3331, 0.6515, 0.6978], ["O", 0.8799, 0.4505, 0.6613], ["O", 0.1238, 0.1314, 0.4693], ["O", 0.2734, 0.1367, 0.7968], ["Tm", 0.3407, 0.3303, 0.8027], ["Tm", 0.3752, 0.8583, 0.898], ["O", 0.8928, 0.6005, 0.7402], ["O", 0.6183, 0.9564, 0.5731], ["Tm", 0.5622, 0.3225, 0.6466], ["Tm", 0.639, 0.0383, 0.6388], ["O", 0.2293, 0.3314, 0.8656], ["O", 0.5614, 0.351, 0.5745], ["Tm", 0.4336, 0.067, 0.7449], ["O", 0.2976, 0.6671, 0.8776], ["O", 0.2581, 0.0534, 0.7036], ["Tm", 0.1763, 0.5947, 0.5515], ["O", 0.5818, 0.8334, 0.6568], ["O", 0.4591, 0.4765, 0.4969], ["O", 0.0068, 0.0054, 0.7591], ["Tm", 0.9783, 0.4054, 0.7234], ["Tm", 0.3435, 0.4765, 0.9005], ["O", 0.8739, 0.8624, 0.9838], ["O", 0.681, 0.4522, 0.8211], ["O", 0.7299, 0.2259, 0.6218], ["O", 0.077, 0.0525, 0.6093], ["Tm", 0.2114, 0.5739, 0.7494], ["Tm", 0.808, 0.0539, 0.7354], ["Tm", 0.4467, 0.9005, 0.5388], ["Tm", 0.5529, 0.1533, 0.8322], ["Tm", 0.2394, 0.8435, 0.7057], ["O", 0.5339, 0.5553, 0.8921], ["Tm", 0.5442, 0.5821, 0.8172], ["O", 0.0189, 0.6977, 0.9462], ["O", 0.7527, 0.0535, 0.9573], ["O", 0.6713, 0.1807, 0.8877], ["Tm", 0.7224, 0.3176, 0.7683], ["O", 0.1934, 0.5076, 0.9516], ["O", 0.1211, 0.5169, 0.6914], ["Tm", 0.4062, 0.2249, 0.5559], ["O", 0.148, 0.3633, 0.7711], ["O", 0.8003, 0.5805, 0.8969], ["O", 0.8283, 0.7106, 0.6478], ["Tm", 0.8878, 0.6883, 0.5339], ["O", 0.8347, 0.8562, 0.5698], ["O", 0.2449, 0.2457, 0.5942], ["O", 0.7365, 0.1385, 0.7958], ["Tm", 0.2373, 0.1231, 0.8702], ["Tm", 0.7049, 0.905, 0.8303], ["Tm", 0.7554, 0.9892, 0.5219], ["O", 0.9743, 0.2738, 0.9541], ["O", 0.6134, 0.0447, 0.7098], ["Tm", 0.4119, 0.7078, 0.6344], ["O", 0.2698, 0.2743, 0.505], ["Tm", 0.1049, 0.7102, 0.8788], ["O", 0.3837, 0.513, 0.7787], ["O", 0.7617, 0.4319, 0.9618], ["O", 0.2995, 0.866, 0.635], ["Tm", 0.961, 0.7814, 0.7461], ["O", 0.5648, 0.0114, 0.4907], ["O", 0.3746, 0.3917, 0.9818], ["O", 0.5711, 0.5669, 0.6434], ["O", 0.1527, 0.7488, 0.7618], ["O", 0.9451, 0.2542, 0.5733], ["O", 0.7446, 0.5688, 0.5593], ["Tm", 0.6641, 0.3899, 0.893], ["O", 0.324, 0.9738, 0.9552], ["Tm", 0.5227, 0.5391, 0.5595], ["O", 0.6327, 0.6267, 0.9868], ["Tm", 0.1308, 0.1554, 0.7414], ["O", 0.7778, 0.8079, 0.4877], ["Tm", 0.2781, 0.062, 0.6297], ["O", 0.87, 0.2356, 0.7191], ["O", 0.6038, 0.6402, 0.7447], ["Tm", 0.9426, 0.4758, 0.9295], ["Tm", 0.6502, 0.7011, 0.9112], ["O", 0.8997, 0.4012, 0.7898], ["O", 0.958, 0.0135, 0.5063], ["O", 0.644, 0.4, 0.7083], ["O", 0.8446, 0.0179, 0.6592], ["Tm", 0.0162, 0.9603, 0.8307], ["Tm", 0.7436, 0.5719, 0.6898], ["O", 0.3909, 0.8815, 0.4642], ["Tm", 0.5653, 0.0657, 0.9322], ["O", 0.5431, 0.9771, 0.7986], ["Tm", 0.6839, 0.76, 0.6029], ["O", 0.5871, 0.888, 0.8934], ["O", 0.6172, 0.6361, 0.4651], ["O", 0.874, 0.382, 0.4738], ["O", 0.3884, 0.3702, 0.677], ["O", 0.0316, 0.5306, 0.8644], ["O", 0.507, 0.7342, 0.5692], ["O", 0.868, 0.3435, 0.8812], ["O", 0.1378, 0.1182, 0.9809], ["O", 0.5416, 0.2486, 0.9564], ["Tm", 0.8654, 0.1512, 0.9018], ["O", 0.6803, 0.7112, 0.8368], ["Tm", 0.0359, 0.3448, 0.837], ["Tm", 0.9238, 0.2023, 0.6445], ["Tm", 0.773, 0.3414, 0.5634], ["O", 0.8558, 0.9778, 0.8671], ["O", 0.3392, 0.5555, 0.5918], ["O", 0.0488, 0.7956, 0.6792]]}, "definitions": "The barrier for holes is the channel's valence edge less the insulator's, and that for electrons is the insulator's conduction edge less the channel's. By our own rule, the glass's valence edge passes over one filled level for every 20 anions, which in oxides usually puts it 0.2 to 0.7 eV under the highest, and with nitrogen can put it further. Its conduction edge passes over up to as many empty levels that are spread over fewer than ten atoms.", "run_times": ["r²SCAN and HSE06 on the channel's crystal in our DFT code (8 atoms): 26 s on 16 vCPUs (Intel Xeon).", "melt, quench and vibrations of the glass with PET-MAD, 6 runs (100 atoms): 1,040 to 2,305 s each on 4 vCPUs (AMD EPYC, Intel Xeon).", "r²SCAN relaxation of the glass in our DFT code, 6 runs (100 atoms): 101 to 878 s each on 16 vCPUs (AMD EPYC, Intel Xeon).", "levels of the glass in our DFT code, once with HSE06 and twice with dielectric-dependent PBE0, 6 runs (100 atoms): 205 to 472 s each on 16 vCPUs (AMD EPYC, Intel Xeon).", "melt and quench of the insulator on the channel with PET-MAD, 10 runs (214 atoms): 409 to 1,300 s each on 16 vCPUs (AMD EPYC, Intel Xeon).", "r²SCAN relaxation of the stack in our DFT code, 10 runs (214 atoms): 147 to 475 s each on 16 vCPUs (AMD EPYC, Intel Xeon)."]}